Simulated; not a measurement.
{"formula": "CoHfF6", "space_group": "C2/m", "property": "electric field gradients and quadrupole couplings", "method": {"name": "r²SCAN+U+rVV10 (U = 2.3 eV on Co)", "program": "dft", "known_error": "In our tests on 74 crystals, none a known magnet or with a U, 83 quadrupole couplings lay typically 10% from the measured ones, but small ones can be far off, and in four salts with nearly degenerate d orbitals Fe's Mössbauer splittings were mostly 1.6 to 3 times too large."}, "notes": ["The gradients are for atoms at rest. Vzz is the tensor's principal value of largest size. A coupling is the size of eQVzz/h, for the isotope's tabulated quadrupole moment Q (Stone, IAEA, INDC(NDS)-0833, 2021). A site's number counts its element's sites in the structure's order.", "Spin–orbit coupling is left out, which can move the gradients at and beside Hf. In our tests it moved some heavy elements' by next to nothing, and Bi's in Bi₂Se₃ by over half.", "The gradients are those of the magnetic state, whose order, uneven filling of the orbitals or slight distortion can give a site a gradient or an asymmetry that the structure's symmetry forbids. Where it makes a site's atoms differ, the largest is given. An NQR line leaves out the hyperfine field of that order, which would split it.", "The remaining notes are on the crystal's structure and ground state.", "In our tests on five chlorides and bromides, the gap in r²SCAN with a U was up to 1.5 eV too narrow. We have tested no fluoride, whose gap may be several eV too narrow.", "r²SCAN+U+rVV10 can choose the wrong magnetic order, or give one to a crystal that really has none."], "caution": "Some of these results are doubtful; see the notes after them.", "values": {"sites": {"Co": {"Vzz_1e21_V_per_m2": -9.16, "asymmetry": 0.08, "Vzz_axis": "at 90° to its shortest bond (to F)", "isotope": "59Co", "quadrupole_coupling_size_MHz": 93.1, "highest_NQR_line_MHz": 19.9}, "Hf": {"Vzz_1e21_V_per_m2": 21.6, "asymmetry": 0.93, "isotope": "177Hf", "quadrupole_coupling_size_MHz": 1760, "highest_NQR_line_MHz": 342}, "F1": {"Vzz_1e21_V_per_m2": 8.47, "asymmetry": 0.03}, "F2": {"Vzz_1e21_V_per_m2": 4.51, "asymmetry": 0.84}}}, "structure": {"cell": {"a": 5.103, "b": 8.205, "c": 5.103, "beta": 102.79}, "sites": [["Co", "2a", 0, 0, 0], ["Hf", "2d", 0, 0.5, 0.5], ["F", "4i", 0.254, 0, 0.7545], ["F", "8j", 0.2464, 0.3435, 0.7401]], "relaxed_in": "r²SCAN+U+rVV10 (U = 2.3 eV on Co)", "starting_structure": "a calculated one from the Alexandria database"}, "ground_state": {"method": "r²SCAN+U+rVV10", "program": "dft", "energy_above_hull_meV_per_atom": 100, "magnetic_order": "antiferromagnetic"}, "notes_on_the_results": {"notes": ["By Löwdin's projections, Co's d orbitals hold 7.17 electrons, and dxy + dx²−y² − (dxz + dyz)/2 − dz² is −0.32, with z along the axis of Vzz. These counts move charge from anions to cations, so they compare only between sites with like neighbours, and to about 0.03 electron. A positive imbalance makes Vzz more positive, but uneven p orbitals, which aren't counted, often outweigh it.", "Where the asymmetry is near 1, Vzz's sign and axis say little.", "The remaining notes are on the crystal's structure and ground state.", "Another structure of this formula, one built by analogy with a form of CoZrF₆, in space group R-3, lies 64 meV per atom below the crystal.", "The electrons with a U may settle in several states, and this is the lowest that a search found in this cell."]}, "run_times": {"this_property": ["r²SCAN+U+rVV10 single point with electric field gradients (16 atoms, 189 k-points, spin-polarised): 24 s on 16 vCPUs (Intel Xeon).", "r²SCAN+U+rVV10 single point (16 atoms, 189 k-points, spin-polarised): 26 s on 16 vCPUs (Intel Xeon).", "Together these used 13 vCPU-minutes."]}}